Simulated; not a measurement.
{"formula": "Ag2NbVS4", "space_group": "P-6m2", "property": "orbital make-up of the electronic states", "method": {"name": "r²SCAN, with Löwdin's projections of the states", "program": "our DFT code", "known_error": "In our tests on 61 crystals, our DFT code and VASP agreed within 0.05 eV on a centre and 1 point on a share nine times in ten, but another choice of orbitals often changes a share by 10 to 60% of itself, and typically moves a centre by 0.1 eV, or by 0.3 for an early metal's d and 0.7 for a metal's p."}, "notes": ["Our DFT code projects the states on free atoms' orbitals, made orthogonal by Löwdin's method, and our own script averages over energy, so counts and shares are approximate.", "A shell's centre is the mean energy of the middle 80% of its filled states, over all its element's atoms, and its marks are the means around their 10% and 90% points. Its count includes its share of the bonds, so a formally empty shell has one too.", "Energies are from the Fermi level, and states are counted down to −12 eV, or −17 for Nb 4d, V 3d and S 3p. A shell may have gaps between its marks, so its centre is a mean and needn't be a level. Weight in a distant band can pull a mark far out, and the centre too.", "Densities of states are of both spins, and are converged to about 5%, except beside narrow peaks and in dips. Those at the Fermi level are averaged over about 0.1 eV, so beside a steep edge they take in its tail.", "The rest of the states lies in shells that aren't named, such as most elements' outer s, or in no orbital, as between the atoms. Most metals' empty p shells aren't projected on, so their neighbours' counts and shares take in part of that weight.", "The remaining notes are on the crystal's structure and ground state.", "r²SCAN can give a metal moments that are too large, or that the real one lacks, and can choose the wrong order."], "caution": "The crystal's structure or ground state is in some doubt; see the notes after the results.", "structure": {"cell": {"a": 3.314, "c": 15.515}, "sites": [["Ag", "2g", 0, 0, 0.2546], ["Nb", "1c", "1/3", "2/3", 0], ["V", "1f", "2/3", "1/3", 0.5], ["S", "2g", 0, 0, 0.1004], ["S", "2g", 0, 0, 0.4083]], "relaxed_in": "r²SCAN", "starting_structure": "a calculated one from the Open Quantum Materials Database"}, "values": {"filled_shells": {"Ag 4d": {"electrons_per_atom": 9.8, "centre_eV": -4.87, "lower_mark_eV": -6.1, "upper_mark_eV": -3.6}, "Nb 4d": {"electrons_per_atom": 4.2, "centre_eV": -3.25, "lower_mark_eV": null, "upper_mark_eV": -0.6}, "V 3d": {"electrons_per_atom": 3.8, "centre_eV": -2.53, "lower_mark_eV": -6.8, "upper_mark_eV": -0.5}, "S 3p": {"electrons_per_atom": 4.6, "centre_eV": -4.3, "lower_mark_eV": -6.7, "upper_mark_eV": -2.4}}, "states_at_the_fermi_level_per_eV_per_atom": 0.062, "mean_states_per_eV_per_atom_in_ranges_from_the_fermi_level": {"−1.5 to 0 eV": 0.33, "−0.3 to 0 eV": 0.1, "0 to 0.3 eV": 0.1, "0 to 1.5 eV": 0.36}, "shares_at_the_fermi_level_percent": {"Nb 4d": 52, "S 3p": 13, "V 3d": 12, "Ag 4d": 2, "the rest": 21}, "states_at_the_fermi_level_per_eV_per_atom_of_its_element": {"Ag 4d": 0.005, "Nb 4d": 0.25, "V 3d": 0.06, "S 3p": 0.016}}, "ground_state": {"method": "r²SCAN", "program": "our DFT code", "energy_above_hull_meV_per_atom": 16, "magnetic_order": "antiferromagnetic"}, "notes_on_the_results": {"notes": ["Part of Nb 4d lies far down, among the s bands, which pull its lower mark down to −9.5 eV, so that isn't given as a value.", "Within 1.5 eV of the Fermi level the density of states, per eV and atom and averaged over about 0.1 eV, is highest (0.67) at −0.85 eV. It stays above half of that from −1.28 to −0.63 eV. Within 1.5 eV of the Fermi level it is lowest (0.052) at −0.05 eV.", "The remaining notes are on the crystal's structure and ground state.", "In its magnetic order, a distortion strains the crystal by up to 0.3% and shifts atoms by up to 0.05 Å, which is averaged out in the structure that is given.", "The ground state's bands, in r²SCAN, touch or overlap only slightly, and that functional can close a real gap."]}, "run_times": {"this_property": ["Our DFT code, r²SCAN single point with density of states (16 atoms, 198 k-points, 1,200-point k-mesh for the density of states, spin-polarised): 3.2 min on 16 vCPUs (AMD EPYC)."]}}